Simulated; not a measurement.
{"formula": "Ta2Ni", "space_group": "I4/mcm", "property": "core-level shift in X-ray photoemission", "of": {"line": "Ta 4f", "reference": "tantalum, in space group 229"}, "method": {"name": "r²SCAN without spin–orbit coupling, with a core electron lifted to the Fermi level on one atom in a supercell of 24 atoms, and the valence electrons relaxed (ΔSCF). Our own script subtracts the reference crystal's result", "program": "VASP 6.6.1", "known_error": "In our tests on 43 lines of metals it missed the measured shifts by 0.3 eV on average, and Pd's and Pt's in intermetallics were about 0.6 too high."}, "notes": ["A positive shift is a higher binding energy than the reference's. The initial-state part is from the level's depth in the ground state, and the screening part is positive where the hole is screened less well than in the reference. Satellites, vibrations and surfaces are left out.", "The level's depth is from the crystal's own cell, and the screening part from two runs of the supercell with the same settings, with the hole and without. There the hole's atom is a species of its own, and the others may have softer PAW files.", "The reference was calculated at its measured structure."], "structure": {"cell": {"a": 6.189, "c": 4.842}, "sites": [["Ta", "8h", 0.159, 0.659, 0], ["Ni", "4a", 0, 0, 0.25]], "relaxed_in": "r²SCAN", "starting_structure": "a measured one from the Crystallography Open Database"}, "values": {"binding_energy_from_the_fermi_level_eV": 22.25, "binding_energy_shift_eV": 0.65, "initial_state_part_eV": 0.63, "screening_part_eV": 0.02, "counted_from": "the Fermi level", "reference_counted_from": "the Fermi level"}, "ground_state": {"method": "r²SCAN", "program": "our DFT code", "energy_above_hull_meV_per_atom": 0, "magnetic_order": "none"}, "run_times": {"this_property": ["VASP, r²SCAN ground state with its core levels, 2 runs: 19 s (1 atom, 23×23×23 k-mesh) and 75 s (6 atoms, 10×10×10 k-mesh) on 16 vCPUs (AMD EPYC).", "VASP, r²SCAN ΔSCF core-level binding energy from a ground state and a core-hole run, 2 runs (4×4×4 k-mesh): 5.0 min (27 atoms) and 7.7 min (24 atoms) on 16 vCPUs.", "Together these used 3.8 vCPU-hours.", "Its runs, timed or not, include those on its reference."]}}